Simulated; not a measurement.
{"formula": "MgCu3", "space_group": "I4/mmm", "property": "electric field gradients and quadrupole couplings", "method": {"name": "r²SCAN", "program": "dft", "known_error": "In our tests on 74 crystals, 83 quadrupole couplings of various elements lay typically 10% from the measured ones, and within 25% four times in five, though small ones can be far off."}, "notes": ["The gradients are for atoms at rest. Vzz is the tensor's principal value of largest size. A coupling is the size of eQVzz/h, for the isotope's tabulated quadrupole moment Q (Stone, IAEA, INDC(NDS)-0833, 2021). A site's number counts its element's sites in the structure's order."], "caution": "Some of these results are doubtful; see the notes after them.", "structure": {"cell": {"a": 3.725, "c": 7.45}, "sites": [["Mg", "2a", 0, 0, 0], ["Cu", "2b", 0, 0, 0.5], ["Cu", "4d", 0, 0.5, 0.25]], "relaxed_in": "r²SCAN", "starting_structure": "a calculated one from the Alexandria database"}, "values": {"sites": {"Mg": {"Vzz_1e21_V_per_m2": 0.18, "asymmetry": 0.0, "isotope": "25Mg", "quadrupole_coupling_size_MHz": 0.86, "highest_NQR_line_MHz": 0.258}, "Cu1": {"Vzz_1e21_V_per_m2": -2.66, "asymmetry": 0.0, "Vzz_axis": "along c", "isotope": "63Cu", "quadrupole_coupling_size_MHz": 14.1, "highest_NQR_line_MHz": 7.06}, "Cu2": {"Vzz_1e21_V_per_m2": 1.08, "asymmetry": 0.0, "Vzz_axis": "along c", "isotope": "63Cu", "quadrupole_coupling_size_MHz": 5.74, "highest_NQR_line_MHz": 2.87}}}, "ground_state": {"method": "r²SCAN", "program": "dft", "energy_above_hull_meV_per_atom": 67, "magnetic_order": "none"}, "notes_on_the_results": {"notes": ["By Löwdin's projections, Cu1's d orbitals hold 9.83 electrons, and dxy + dx²−y² − (dxz + dyz)/2 − dz² is +0.01, with z along the axis of Vzz; Cu2's d orbitals hold 9.83 electrons, and dxy + dx²−y² − (dxz + dyz)/2 − dz² is 0.00, with z along the axis of Vzz. These counts move charge from anions to cations, so they compare only between sites with like neighbours, and to about 0.03 electron. A positive imbalance makes Vzz more positive, but uneven p orbitals, which aren't counted, often outweigh it.", "At Mg, a coarser mesh of k-points may change the gradient by up to a quarter, or by 0.04 × 10²¹ V/m² where it is small.", "The remaining notes are on the crystal's structure and ground state.", "The crystal's relaxation began in space group Immm with 4 atoms in the primitive cell, and ended within 0.03 Å of the higher symmetry of space group I4/mmm.", "Another structure of this formula, one built by analogy with a form of MgAu₃, in space group P6_3/mmc, lies 9 meV per atom below the crystal."]}, "run_times": {"this_property": ["r²SCAN single point with electric field gradients (4 atoms, 21,296 k-points): 16 s on 16 vCPUs (Intel Xeon).", "r²SCAN single point with electric field gradients (4 atoms, 7,776 k-points): 36 s on 4 vCPUs (Intel Xeon).", "r²SCAN single point (4 atoms, 3,888 k-points): 30 s on 4 vCPUs (Intel Xeon).", "Together these used 8.7 vCPU-minutes."]}}